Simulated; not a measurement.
{"formula": "Mn3B2", "space_group": "P4/mbm", "property": "optical response and colour of a metal", "method": {"name": "r²SCAN", "program": "dft", "known_error": "In our tests on 21 metals, its reflectance near 633 nm missed the measured one by 4 percentage points in the median, but by 19 to 28 in copper, TiN and AuAl₂, and in an earlier test by 38 in VN."}, "notes": ["The spectrum is that of independent particles, without local fields or spin–orbit coupling. The free electrons' damping isn't calculated, but taken as 0.1 eV. The transitions between bands are smeared by 0.1 eV, and their lifetimes, which would smooth peaks and dips, are left out.", "A reflectance is a flat surface's at normal incidence, and the colour is that of its mirror reflection in daylight. They and ε are means over polarisations. The film is free-standing and has that mean ε, and the sunlight is AM1.5G. The sphere is far smaller than the wavelength, and a value for a range is a mean over photon energy.", "These are the figures of the magnetic order that is given, and can change much with that order. The plasma energy and colour can be far off if the moments are false.", "The lowest plasmon is taken as the first energy at which ε₁ rises through zero with an ε₂ under 2, or under 5 if that zero is sharp. The strongest peak of energy loss can lie far higher. Over 8 eV ε₁ often grazes zero, so the plasmon can be many eV wide, and another zero could have counted. Its energy hasn't been tested against measurement.", "The remaining notes are on the crystal's structure and ground state.", "r²SCAN can give a metal moments that are too large, or that the real one lacks, and can choose the wrong order."], "values": {"unscreened_plasma_energy_of_free_electrons_eV": 3.58, "least_unscreened_plasma_energy_over_polarisations_eV": 3.37, "polarisation_of_plasmon_and_onset": "along c", "lowest_plasmon_eV": 12.15, "interband_onset_eV": null, "reflectance_percent": {"450 nm": 51, "550 nm": 59, "633 nm": 63, "650 nm": 63}, "permittivity_at_633_nm": {"ε1": -6.8, "ε2": 26}, "interband_ε2": {"0.5 eV": 65, "0.75 eV": 60, "1 eV": 55, "1.25 eV": 43, "1.5 eV": 35, "2 eV": 25, "3 eV": 13, "5 eV": 9.4}, "plasmonic_quality_−ε1/ε2_at_633_nm": 0.26, "colour_CIELAB": {"L*": 82, "a*": 1, "b*": 8, "C*": 8}, "sunlight_absorbed_by_an_opaque_piece_percent": 38, "daylight_through_a_10_nm_film_percent": 21, "width_of_hyperbolic_range_eV": 0.0, "absorption_of_a_small_sphere_in_water_um2_per_um3": {"400 to 700 nm": 15, "700 to 1350 nm": 3.7}, "mean_interband_ε2_from_800_to_2500_nm": 51}, "structure": {"cell": {"a": 5.468, "c": 2.959}, "sites": [["Mn", "2a", 0, 0, 0], ["Mn", "4h", 0.1726, 0.6726, 0.5], ["B", "4g", 0.3824, 0.8824, 0]], "relaxed_in": "r²SCAN", "starting_structure": "a calculated one from the Open Quantum Materials Database"}, "ground_state": {"method": "r²SCAN", "program": "dft", "energy_above_hull_meV_per_atom": 78, "magnetic_order": "ferromagnetic"}, "notes_on_the_results": {"notes": ["The free electrons' plasma energy is 3.58 eV (3.4 across c and 4.0 along c). The plasmon is given for light polarised along c, where the crystal conducts best. That polarisation's ε₁ first rises through zero at 0.71 eV, but with an ε₂ of 56 that is too damped to count as a plasmon. The lowest zero that is sharp, or has little loss, is the plasmon at 12.15 eV.", "For light polarised along c, the ε₂ of the transitions between bands is already over 1 at 0.3 eV, the lowest energy that is looked at, so no onset is given. A clear window, in which it stays under 1 just above the plasmon, is looked for only where the plasmon lies under 5 eV.", "The absorption of a small sphere of it in water has no strong, clear peak between 0.5 and 5 eV, but rises to 53 μm² per μm³ by 5 eV. The sphere's plasmon needs ε₁ near −3.5 and a small ε₂.", "From 3.04 eV to 3.71 eV, ε₁ is negative for one polarisation and positive for another, and that is the widest of several such stretches. But to count as hyperbolic it has to be larger in size than ε₂ in both, and no such range is 0.05 eV wide. Within that stretch it comes nearest at 3.42 eV, where ε is −1.4 + 13i across c and 1.4 + 13i along c."]}, "run_times": {"this_property": ["r²SCAN single point with independent-particle optics (10 atoms, 1,000 k-points, 62 empty bands, spin-polarised): 17 min on 4 vCPUs (AMD EPYC)."]}}